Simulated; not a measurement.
{"defect": "Al in place of Hf", "place": "3.1 Å from the electrode's outer plane at interface 1, in the monoclinic HfO₂", "stack": "monoclinic HfO₂(010) between Pt(111) electrodes", "series": ["Al in place of the oxide's cation, in a stack of monoclinic HfO₂(010) between Pt(111) electrodes, by its depth", "Impurities in place of the oxide's cation at interface 1, in a stack of monoclinic HfO₂(010) between Pt(111) electrodes, by the element", "Al in place of the oxide's cation at the interface, for monoclinic HfO₂ between electrodes, by the electrode"], "model": "The clean cell has 248 atoms and an area of 107 Å², with sides of 11.0 and 10.2 Å. It repeats the electrode and the oxide with no vacuum, so it's a shorted capacitor with two interfaces, whose outer planes of metal are 21.2 Å apart. The electrode is 5 atomic planes of fcc Pt(111). It's strained by +2.0% and −2.7% in the plane, to fit the oxide, which has r²SCAN's lattice. The oxide has its exact formula, with no further oxygen for the electrode. From interface 1 to 2, its planes of 8 cations have 8, 16, 16, 16, 16, 16, 16 and 8 O atoms before, between and after them. The learned potential PET-MAD annealed its faces from 2200 K, with springs that kept the electrode whole and the layers from mixing. r²SCAN took the lowest of 3 such stacks, tried 28 local disturbances on it (none of the last round lowered it by over 0.06 eV), and relaxed its atoms and period. It is one model, and a real interface has many structures.", "method": "Plane-wave PAW DFT, with waves that fade out about a cutoff of 510 eV and end at 561, a shifted 2×2×1 k-mesh and 0.2 eV of Gaussian smearing, extrapolated to none. The meta-GGA r²SCAN relaxed all the atoms. The screened hybrid HSE06, the meta-GGA LAK and the GGA PBEsol are single points on its structures. Each functional's last run had a search for lower electronic states, and a free spin unless a note says otherwise. A hybrid gives the oxide the widest gap of these, and is the least suited to the metal. The learned potential PET-MAD relaxed 13 starts at this site. r²SCAN relaxed 2 of the resulting forms. Before r²SCAN's lowest form was chosen, another learned potential relaxed 64 distortions of the best so far, and r²SCAN relaxed 3 of the new forms that it gave. The lattice is the clean stack's. Every formation energy includes r²SCAN's step to a 4×4×1 mesh, which is −0.01 eV. The oxide's band edges are its bulk's in the same functional, lined up by the potential at its inner atoms. The cell is neutral, so any charge on the defect comes from the electrodes, whose Fermi level sets it. Every value is for this cell's 9.4 × 10¹³ defects per cm², with no correction to a lone defect. Inside the oxide that density favours smaller charges, lowers a positive defect's levels and raises a negative one's. No value has vibrations or temperature.", "known_errors": "Against 10 measured barriers for electrons, in stacks with stoichiometric interfaces, HSE06 was 1.34 eV off on average (42% of their size), mostly too low. That failed our check, as it did no better between like cases than predicting no change. Against 8 measured barriers for electrons, in stacks with oxidised interfaces, HSE06 was 0.80 eV off on average (25% of their size), mostly too low. That failed our check, as it did no better between like cases than predicting no change. A defect's shift of the barrier had the measured sign in 9 of 9 cases in HSE06, as a median over sites, though 7 of those medians were under 0.1 eV. No formation energy or size of a shift was checked. Where this model's barriers differ from a real gate's, a defect inside the oxide can take another charge there, and its energy differs by about its charge times that. In r²SCAN, doubling the cell's area (at one k-point) lowered the formation energies of charged defects inside the oxide by 0.07 to 0.21 eV in HfO₂ (four cases, averaging 3.5% of their mean size) and by 0.4 to 0.5 eV in SiO₂ (three, 23%). It moved two in amorphous Al₂O₃ by −0.1 and +0.7 eV, the second of which had rebuilt the small cell's glass, and two at an interface by up to 0.06 eV. A harder search, from other random starts, agreed within 0.02 eV in 22 of 23 sampled cases, and lowered one O vacancy in a glass by 1.4 eV (23%). Both used only PET-MAD. Further starts from another learned potential lowered 5 of 50 cases by over 0.1 eV, by a median of 0.4 eV (19%) and up to 4.8, and the method says whether this case had those. No search annealed, so a lower form can still be missed, above all in a glass.", "notes": ["With a free spin HSE06 makes a false magnet of this electrode (0.34 μB on its average atom), so its values here have no spin.", "With a free spin LAK makes a false magnet of this electrode (0.29 μB on its average atom), so its values here have no spin."], "conventions": "A formation energy exchanges atoms with fcc Al and hcp Hf. A solid element has its r²SCAN structure and no spin, and a hybrid's energy for a metal is a doubtful zero. Edges and peaks count from the Fermi level, and the near atoms' places from the defect, with z rising through the oxide from interface 1 to 2. The barrier runs from the Fermi level to the oxide's conduction edge. The bands' shift fades towards a far electrode because the two are shorted. The barrier's shift follows that of the bands back to the nearer interface, and a positive one raises the electrode's effective work function. A peak is one in the density of Kohn–Sham states on the oxide's atoms near the defect, between −5 and +2.8 eV, and isn't a charge transition level. An orbital of both spins that lay wholly on those atoms would count as two states.", "the_site_in_the_clean_stack_in_r²SCAN": [{"atom": "Hf91", "bonds_angstrom": ["O 2.02", "O 2.05", "O 2.10", "O 2.18", "O 2.21", "O 2.25", "O 2.31"], "bader_charge": 2.66}], "electron_barrier_of_the_clean_interface_eV": {"HSE06": 2.74, "LAK": 2.38, "r²SCAN": 2.26, "PBEsol": 1.93}, "agreement_of_the_functionals": {"formation_energy": "the same sign in all, with a spread of 0.29 eV, or 14% of its mean size", "shift_of_the_barrier": "the same sign in all, with a spread of 0.04 eV, or 37% of its mean size"}, "relaxed_structure": {"r²SCAN": {"bonds_angstrom": {"Al249": {"O87": 1.8, "O99": 1.8, "O81": 1.82, "O101": 1.87, "O106": 1.91}}, "largest_move_of_a_host_atom_angstrom": {"within 5 Å": 0.42, "beyond": 0.35}, "near_atoms_angstrom": {"Al249": [0.0, 0.0, 0.0], "O87": [-1.31, -0.26, -1.2], "O99": [-0.85, -1.35, 0.84], "O81": [1.37, 0.33, -1.15], "O101": [1.45, 0.24, 1.15], "O106": [-0.82, 1.4, 1.01], "Hf95": [-2.64, -1.5, -0.22], "Hf114": [1.04, 2.03, 2.2], "Hf93": [3.1, 1.0, -0.17], "Pt72": [1.48, -0.07, -3.12], "O110": [1.52, -2.76, 1.42], "Hf96": [-1.24, 3.24, 0.06], "Pt68": [-1.28, -0.19, -3.22], "O111": [-3.27, -0.13, 1.23], "O100": [0.72, 3.38, 0.72], "O123": [0.3, -1.38, 3.23], "Hf117": [2.28, -1.17, 2.51]}}}, "other_minima_without_the_electronic_search": {"r²SCAN": [{"eV_higher": 0.47, "bonded_to": "five O"}, {"eV_higher": 0.7, "bonded_to": "five O"}]}, "electrons": {"HSE06": {"oxide_edges_nearest_the_defect_in_the_clean_stack_eV": {"valence": -2.95, "conduction": 2.73}, "those_edges_as_the_layer_of_defects_shifts_them_eV": {"valence": -2.81, "conduction": 2.87}, "peaks_that_it_adds_in_that_gap": "none found", "bader_electrons_gained_by_the_electrode": -0.48, "bader_charges": {"Al249": 2.58, "O87": -1.3, "O99": -1.45, "O81": -1.3, "O101": -1.46, "O106": -1.49}, "their_changes_from_the_clean_stack": {"O87": -0.13, "O99": -0.13, "O81": -0.12, "O101": -0.09, "O106": -0.15}, "shift_of_the_oxide's_bands_eV_by_distance_from_that_interface": {"5 Å": 0.14, "8 Å": 0.08, "11 Å": 0.05, "14 Å": 0.03, "17 Å": 0.02}}, "LAK": {"oxide_edges_nearest_the_defect_in_the_clean_stack_eV": {"valence": -2.43, "conduction": 2.37}, "those_edges_as_the_layer_of_defects_shifts_them_eV": {"valence": -2.31, "conduction": 2.49}, "peaks_that_it_adds_in_that_gap": "none found", "bader_electrons_gained_by_the_electrode": -0.5, "bader_charges": {"Al249": 2.6, "O87": -1.32, "O99": -1.45, "O81": -1.32, "O101": -1.47, "O106": -1.5}, "their_changes_from_the_clean_stack": {"O87": -0.13, "O99": -0.13, "O81": -0.12, "O101": -0.09, "O106": -0.15}, "shift_of_the_oxide's_bands_eV_by_distance_from_that_interface": {"5 Å": 0.12, "8 Å": 0.06, "11 Å": 0.04, "14 Å": 0.03, "17 Å": 0.01}}, "r²SCAN": {"oxide_edges_nearest_the_defect_in_the_clean_stack_eV": {"valence": -2.33, "conduction": 2.25}, "those_edges_as_the_layer_of_defects_shifts_them_eV": {"valence": -2.22, "conduction": 2.36}, "peaks_that_it_adds_in_that_gap": "none found", "bader_electrons_gained_by_the_electrode": -0.47, "bader_charges": {"Al249": 2.59, "O87": -1.29, "O99": -1.43, "O81": -1.29, "O101": -1.45, "O106": -1.48}, "their_changes_from_the_clean_stack": {"O87": -0.14, "O99": -0.14, "O81": -0.13, "O101": -0.09, "O106": -0.16}, "spin_on_the_near_atoms_muB": 0.0, "shift_of_the_oxide's_bands_eV_by_distance_from_that_interface": {"5 Å": 0.11, "8 Å": 0.06, "11 Å": 0.04, "14 Å": 0.03, "17 Å": 0.01}}, "PBEsol": {"oxide_edges_nearest_the_defect_in_the_clean_stack_eV": {"valence": -2.06, "conduction": 1.92}, "those_edges_as_the_layer_of_defects_shifts_them_eV": {"valence": -1.96, "conduction": 2.02}, "peaks_that_it_adds_in_that_gap": "none found", "bader_electrons_gained_by_the_electrode": -0.44, "bader_charges": {"Al249": 2.53, "O87": -1.23, "O99": -1.38, "O81": -1.23, "O101": -1.4, "O106": -1.43}, "their_changes_from_the_clean_stack": {"O87": -0.14, "O99": -0.14, "O81": -0.13, "O101": -0.1, "O106": -0.16}, "spin_on_the_near_atoms_muB": 0.0, "shift_of_the_oxide's_bands_eV_by_distance_from_that_interface": {"5 Å": 0.1, "8 Å": 0.05, "11 Å": 0.03, "14 Å": 0.02, "17 Å": 0.01}}}, "run_times": ["search of the defect's forms with the learned potential PET-MAD (248 atoms): 299 s on 16 vCPUs (AMD EPYC).", "relaxation with r²SCAN, 6 runs (248 atoms): 144 to 1,347 s each on 16 vCPUs (AMD EPYC, Intel Xeon 6975P-C, Intel Xeon Platinum 8488C).", "single point with r²SCAN, 4 runs (248 atoms): 320 to 2,503 s each on 32 vCPUs (AMD EPYC, AMD EPYC 9755).", "relaxations with a learned potential, and not DFT (248 atoms): 12 s on one shared H100.", "relaxation with r²SCAN (248 atoms): 26 s on one H100.", "single point with HSE06, 2 runs (248 atoms): 98 to 614 s each on one H200.", "single point with HSE06 (248 atoms): 3,301 s on 60 vCPUs (AMD EPYC).", "single point with LAK (248 atoms): 2,996 s on 32 vCPUs (AMD EPYC).", "single point with LAK, 2 runs (248 atoms): 590 to 969 s each on 16 vCPUs (AMD EPYC, Intel Xeon 6975P-C).", "single point with PBEsol, 2 runs (248 atoms): 451 to 1,368 s each on 32 vCPUs (AMD EPYC, AMD EPYC 9755)."]}